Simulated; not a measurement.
{"formula": "NiPO4", "space_group": "C2", "property": "magnetic ground state among collinear orders", "method": {"name": "r²SCAN+U (U = 2.4 eV on Ni)", "program": "dft", "known_error": "On oxides and halides with a U in our tests, it told rightly whether a magnet has a net moment or is an antiferromagnet in 158 of 184, missed measured ordered moments by 0.3 μB on average, and gave an order to 10 of 11 that really have none. Its competing phases and elements may have used any of our builds. Put on one zero, their energies agreed within 0.13 meV per atom in nine of ten, but about one magnetic run in fifty ended in another state."}, "notes": ["The moments are spins alone, and a site's is that within a sphere whose radius is about 0.4 of its atom's shortest bond.", "A label such as O1 counts that element's sites, in the structure's order.", "The polarisation is averaged over about 0.1 eV."], "caution": "Some of these results are doubtful; see the notes after them.", "values": {"magnetic_order": "ferromagnetic", "kind_of_order_is_decided_in_this_method": false, "net_moment_μB_per_formula_unit": 1.0, "magnetisation_T": 0.16, "site_moments_μB": {"Ni": 1.17, "O1": -0.03, "O2": -0.08}, "spin_polarisation_at_fermi_level_percent": 100, "whole_band_gap_of_the_insulating_spin_eV": 2.5, "list_of_orders": [{"order": "parallel spins", "energy_meV_per_magnetic_atom": 0}, {"order": "spins opposed in half of the Ni–Ni pairs at 4.49 Å, half at 4.71 Å and none at 5.00 Å", "energy_meV_per_magnetic_atom": 9.1}, {"order": "spins opposed in half of the Ni–Ni pairs at 4.49 Å, half at 4.71 Å and all at 5.00 Å", "energy_meV_per_magnetic_atom": 9.6}, {"order": "spins opposed in all of the Ni–Ni pairs at 4.49 Å, none at 4.71 Å and all at 5.00 Å", "energy_meV_per_magnetic_atom": 10.6}]}, "structure": {"cell": {"a": 7.059, "b": 5.557, "c": 5.003, "beta": 130.75}, "sites": [["Ni", "2a", 0, 0, 0], ["P", "2b", 0, 0.3134, 0.5], ["O", "4c", 0.1446, 0.1688, 0.8456], ["O", "4c", 0.2011, 0.4667, 0.5445]], "relaxed_in": "r²SCAN+U (U = 2.4 eV on Ni)", "starting_structure": "a calculated one from the Alexandria database"}, "ground_state": {"method": "r²SCAN+U", "program": "dft", "energy_above_hull_meV_per_atom": 234}, "notes_on_the_results": {"notes": ["A second start reached a lower form with another magnetic state, so the kind of order isn't decided.", "By their coarse meshes of k-points, the list's energies can be several meV off.", "Started from a learned potential's guess instead, DFT relaxes the crystal into another form, with space group I-4 and 14.66 Å³ per atom, which is 40 meV per atom lower. That form is antiferromagnetic, with moments of up to 2.00 μB within atomic spheres.", "Another structure of this formula, one from the Materials Project in space group P2_1/m, lies 110 meV per atom below the crystal.", "This is the lowest state found from 13 collinear starts. The list's distances and energies, per Ni, are from rougher runs with fewer k-points, on the structure relaxed from parallel spins. With the two compared states relaxed and with the full k-points, the best other state (spins opposed in all of the pairs at 4.49 Å, none at 4.71 Å and all at 5.00 Å) lies 8.0 meV per Ni higher. The gap depends on the magnetic order: on the k-points of the final runs in r²SCAN+U, an order with opposed spins at +8.0 meV per Ni has a gap of about 0.5 eV, where the given order has none. The list leaves out further states, from +13.1 up.", "The electrons with a U may settle in several states, and this is the lowest that a search found in this cell. A run that starts from free atoms' orbitals, with high parallel spins, ends instead in an insulator with moments of 2.0 μB. Before DFT's relaxation, which may have begun from a structure that a learned potential had relaxed, that lies 40 meV per atom above the lowest state that a search of the orbitals finds.", "It is a half-metal, with its gap in the minority spin.", "The crystal comes out as a metal with its U, which suits insulators: a U favours moments, and an order of charges or orbitals that would open a gap can be missed."]}}